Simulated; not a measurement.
{"material": "amorphous Al₀.₅Ho₀.₅O₁.₂₉N₀.₁₄ on 4H-SiC", "family": "amorphous insulators on GaN and silicon carbide", "design": {"channel": "4H-SiC", "host": "Ho", "guest": "Al", "share": 0.5, "nitrogen": 0.1}, "what": "one periodic stack of amorphous Al₀.₅Ho₀.₅O₁.₂₉N₀.₁₄ and 4H-SiC(0001), with two interfaces", "formula": "Al22Ho22C120H24N8O66Si120", "method": "Quenched from the melt with the learned potential PET-MAD, and partly relaxed in r²SCAN (our DFT code) with the channel's inner planes held. The barriers use this stack's line-up, HSE06 edges for the channel, and dielectric-dependent PBE0 edges for the vibrating glass. The channel is two mirrored halves, whose backs are capped with hydrogen and face each other across a gap.", "check_against_measurements": {"summary": "Barriers for holes were compared with 18 photoemission values from three groups, mostly of simple oxides on GaN. A change of insulator within one group's values was 0.63 eV off, against 1.03 eV for predicting no change, but among the metal oxides alone it was hardly better than predicting no change. Barriers for electrons failed the same check (1.6 eV off, no better than no change), and oxynitrides, the interface's own dipole and the other properties are unchecked.", "properties": {"barrier for holes": {"bar": "missed, with an error in a change of 0.63 eV, where 0.5 was allowed and predicting no change gives 1.03", "least_change_taken_as_resolved": "0.65 eV"}}, "failed": {"barrier for electrons": "an error in a change of 1.63 eV, against a bar of 0.50 and 1.60 for predicting no change"}}, "known_limit": "Against 12 measured cases on GaN and SiC, ten of this method's conduction edges were within about 0.8 eV, as often high as low. MgO's was about 3 eV too low, and that of an oxide of Al and Ti 1.5 eV too high. So a change in the barrier for electrons between insulators was no better than predicting none. Where our DFT code holds a lanthanide's 4f shell in the core, it uses pslibrary's PAW files with an added f projector. That projector was set by agreement with VASP, so a repeat in VASP isn't wholly independent.", "caveats": ["The learned potential treated Ho as Y. DFT has Ho with its 4f shell in the core, so the edges leave out any 4f levels.", "By our own rule, a cell is partly crystallised if its cations' strongest Bragg peak is over half a perfect crystal's. Glassy ones have 0.15 to 0.4 of it, and some lie between.", "The hybrid's gaps of these glasses can miss those of real films by about 2 eV either way. Silica's is 9.9 eV against a measured 8.9 (Afanas'ev and Stesmans, 2000), and MgO's barriers on GaN are 2.3 eV for holes and 0.1 for electrons, against a measured 1.2 and 2.8 (Supardan and colleagues, 2019)."], "against_photoemission": "This very pair wasn't compared. In the check's Al₂O₃ on 4H-SiC, the insulator's conduction edge over the channel's valence edge is 0.82 eV below one group's measured value, and the barrier for holes is 0.71 eV above one group's measured value. In the check's Al₂Hf₂O₇ on 4H-SiC, the insulator's conduction edge over the channel's valence edge is 0.24 eV below one group's measured value, and the barrier for holes is 1.01 eV above one group's measured value. Nitrogen moves the valence edge, and this design may miss by another amount.", "quench_ps": 13.8, "partly_crystallised": false, "strongest_bragg_peak_of_the_cations": 0.278, "barriers_ev": {"electrons": 1.046, "holes": 1.134}, "r2scan_gap_at_one_k_point_ev": 1.511, "largest_force_left_ev_angstrom": 0.066, "structure_from_learned_potential": {"lattice_angstrom": [[9.228, 5.328, 0.0], [-9.228, 5.328, 0.0], [0.0, 0.0, 44.856]], "sites_fractional": [["Si", 0.9934, 0.4996, 0.6119], ["Si", 0.1634, 0.838, 0.6099], ["Si", 0.0001, 0.0026, 0.6109], ["Si", 0.1599, 0.3329, 0.612], ["Si", 0.3309, 0.667, 0.6118], ["Si", 0.3334, 0.1695, 0.6115], ["Si", 0.501, 0.5067, 0.6116], ["Si", 0.6651, 0.8332, 0.6098], ["Si", 0.4999, 0.0028, 0.6111], ["Si", 0.6662, 0.3388, 0.6117], ["Si", 0.8306, 0.6674, 0.6114], ["Si", 0.8302, 0.1674, 0.611], ["C", 0.1632, 0.6678, 0.5983], ["C", 0.3334, 0.0027, 0.5971], ["C", 0.1663, 0.1691, 0.5975], ["C", 0.33, 0.4998, 0.5979], ["C", 0.4977, 0.834, 0.5973], ["C", 0.4986, 0.3369, 0.5979], ["C", 0.6667, 0.669, 0.5965], ["C", 0.8325, 0.0019, 0.5972], ["C", 0.6654, 0.17, 0.5973], ["C", 0.8318, 0.5028, 0.5969], ["C", 0.9962, 0.8346, 0.5968], ["C", 0.9956, 0.3342, 0.5975], ["Si", 0.1659, 0.6665, 0.5553], ["Si", 0.3337, 0.0007, 0.5548], ["Si", 0.1669, 0.1674, 0.5551], ["Si", 0.3327, 0.4997, 0.5553], ["Si", 0.4993, 0.8332, 0.5549], ["Si", 0.4996, 0.3339, 0.5553], ["Si", 0.6667, 0.6669, 0.5546], ["Si", 0.8334, 0.0005, 0.5548], ["Si", 0.6666, 0.1675, 0.555], ["Si", 0.8331, 0.5004, 0.5549], ["Si", 0.9989, 0.8333, 0.5547], ["Si", 0.999, 0.3335, 0.555], ["C", 0.1667, 0.5, 0.5409], ["C", 0.3333, 0.8333, 0.5409], ["C", 0.1667, 1.0, 0.5409], ["C", 0.3333, 0.3333, 0.5409], ["C", 0.5, 0.6667, 0.5409], ["C", 0.5, 0.1667, 0.5409], ["C", 0.6667, 0.5, 0.5409], ["C", 0.8333, 0.8333, 0.5409], ["C", 0.6667, 1.0, 0.5409], ["C", 0.8333, 0.3333, 0.5409], ["C", 0.0, 0.6667, 0.5409], ["C", 0.0, 0.1667, 0.5409], ["Si", 0.1667, 0.5, 0.4987], ["Si", 0.3333, 0.8333, 0.4987], ["Si", 0.1667, 1.0, 0.4987], ["Si", 0.3333, 0.3333, 0.4987], ["Si", 0.5, 0.6667, 0.4987], ["Si", 0.5, 0.1667, 0.4987], ["Si", 0.6667, 0.5, 0.4987], ["Si", 0.8333, 0.8333, 0.4987], ["Si", 0.6667, 1.0, 0.4987], ["Si", 0.8333, 0.3333, 0.4987], ["Si", 0.0, 0.6667, 0.4987], ["Si", 0.0, 0.1667, 0.4987], ["C", 0.1667, 0.6667, 0.4846], ["C", 0.3333, 0.0, 0.4846], ["C", 0.1667, 0.1667, 0.4846], ["C", 0.3333, 0.5, 0.4846], ["C", 0.5, 0.8333, 0.4846], ["C", 0.5, 0.3333, 0.4846], ["C", 0.6667, 0.6667, 0.4846], ["C", 0.8333, 0.0, 0.4846], ["C", 0.6667, 0.1667, 0.4846], ["C", 0.8333, 0.5, 0.4846], ["C", 0.0, 0.8333, 0.4846], ["C", 0.0, 0.3333, 0.4846], ["Si", 0.1667, 0.6667, 0.4425], ["Si", 0.3333, 0.0, 0.4425], ["Si", 0.1667, 0.1667, 0.4425], ["Si", 0.3333, 0.5, 0.4425], ["Si", 0.5, 0.8333, 0.4425], ["Si", 0.5, 0.3333, 0.4425], ["Si", 0.6667, 0.6667, 0.4425], ["Si", 0.8333, 0.0, 0.4425], ["Si", 0.6667, 0.1667, 0.4425], ["Si", 0.8333, 0.5, 0.4425], ["Si", 0.0, 0.8333, 0.4425], ["Si", 0.0, 0.3333, 0.4425], ["C", 1.0, 0.5, 0.4286], ["C", 0.1667, 0.8333, 0.4286], ["C", 0.0, 0.0, 0.4286], ["C", 0.1667, 0.3333, 0.4286], ["C", 0.3333, 0.6667, 0.4286], ["C", 0.3333, 0.1667, 0.4286], ["C", 0.5, 0.5, 0.4286], ["C", 0.6667, 0.8333, 0.4286], ["C", 0.5, 1.0, 0.4286], ["C", 0.6667, 0.3333, 0.4286], ["C", 0.8333, 0.6667, 0.4286], ["C", 0.8333, 0.1667, 0.4286], ["Si", 1.0, 0.5, 0.3864], ["Si", 0.1667, 0.8333, 0.3864], ["Si", 0.0, 0.0, 0.3864], ["Si", 0.1667, 0.3333, 0.3864], ["Si", 0.3333, 0.6667, 0.3864], ["Si", 0.3333, 0.1667, 0.3864], ["Si", 0.5, 0.5, 0.3864], ["Si", 0.6667, 0.8333, 0.3864], ["Si", 0.5, 1.0, 0.3864], ["Si", 0.6667, 0.3333, 0.3864], ["Si", 0.8333, 0.6667, 0.3864], ["Si", 0.8333, 0.1667, 0.3864], ["C", 0.1667, 0.6667, 0.3723], ["C", 0.3333, 0.0, 0.3723], ["C", 0.1667, 0.1667, 0.3723], ["C", 0.3333, 0.5, 0.3723], ["C", 0.5, 0.8333, 0.3723], ["C", 0.5, 0.3333, 0.3723], ["C", 0.6667, 0.6667, 0.3723], ["C", 0.8333, 0.0, 0.3723], ["C", 0.6667, 0.1667, 0.3723], ["C", 0.8333, 0.5, 0.3723], ["C", 0.0, 0.8333, 0.3723], ["C", 0.0, 0.3333, 0.3723], ["H", 0.1667, 0.6667, 0.3485], ["H", 0.3333, 0.0, 0.3485], ["H", 0.1667, 0.1667, 0.3485], ["H", 0.3333, 0.5, 0.3485], ["H", 0.5, 0.8333, 0.3485], ["H", 0.5, 0.3333, 0.3485], ["H", 0.6667, 0.6667, 0.3485], ["H", 0.8333, 0.0, 0.3485], ["H", 0.6667, 0.1667, 0.3485], ["H", 0.8333, 0.5, 0.3485], ["H", 0.0, 0.8333, 0.3485], ["H", 0.0, 0.3333, 0.3485], ["Si", 0.0033, 0.5048, 0.0001], ["Si", 0.1805, 0.8397, 0.9996], ["Si", 0.0042, 0.0012, 0.9996], ["Si", 0.1703, 0.3337, 0.9977], ["Si", 0.3312, 0.6615, 0.9985], ["Si", 0.343, 0.1731, 0.9962], ["Si", 0.5059, 0.5042, 0.9992], ["Si", 0.67, 0.8414, 0.9986], ["Si", 0.5056, 0.0017, 0.0006], ["Si", 0.6691, 0.3345, 0.0021], ["Si", 0.8352, 0.6692, 0.0039], ["Si", 0.8387, 0.1758, 0.0001], ["C", 0.1702, 0.6692, 0.0137], ["C", 0.3406, 0.0068, 0.0135], ["C", 0.1718, 0.1671, 0.0121], ["C", 0.3358, 0.5005, 0.0136], ["C", 0.4989, 0.8308, 0.0133], ["C", 0.5026, 0.3357, 0.0144], ["C", 0.6715, 0.6747, 0.0141], ["C", 0.839, 0.0058, 0.0133], ["C", 0.6701, 0.1682, 0.0152], ["C", 0.8372, 0.5031, 0.0145], ["C", 0.0071, 0.8357, 0.0132], ["C", 0.0049, 0.3391, 0.0138], ["Si", 0.1678, 0.6669, 0.056], ["Si", 0.3348, 0.0019, 0.0557], ["Si", 0.1682, 0.1672, 0.0551], ["Si", 0.3335, 0.5, 0.0555], ["Si", 0.4993, 0.832, 0.0557], ["Si", 0.499, 0.3328, 0.0559], ["Si", 0.667, 0.6681, 0.0563], ["Si", 0.8345, 0.0013, 0.0557], ["Si", 0.6669, 0.1665, 0.0566], ["Si", 0.834, 0.5003, 0.0569], ["Si", 0.0013, 0.834, 0.0563], ["Si", 0.0012, 0.3344, 0.0558], ["C", 0.1667, 0.5, 0.07], ["C", 0.3333, 0.8333, 0.07], ["C", 0.1667, 1.0, 0.07], ["C", 0.3333, 0.3333, 0.07], ["C", 0.5, 0.6667, 0.07], ["C", 0.5, 0.1667, 0.07], ["C", 0.6667, 0.5, 0.07], ["C", 0.8333, 0.8333, 0.07], ["C", 0.6667, 1.0, 0.07], ["C", 0.8333, 0.3333, 0.07], ["C", 0.0, 0.6667, 0.07], ["C", 0.0, 0.1667, 0.07], ["Si", 0.1667, 0.5, 0.1123], ["Si", 0.3333, 0.8333, 0.1123], ["Si", 0.1667, 1.0, 0.1123], ["Si", 0.3333, 0.3333, 0.1123], ["Si", 0.5, 0.6667, 0.1123], ["Si", 0.5, 0.1667, 0.1123], ["Si", 0.6667, 0.5, 0.1123], ["Si", 0.8333, 0.8333, 0.1123], ["Si", 0.6667, 1.0, 0.1123], ["Si", 0.8333, 0.3333, 0.1123], ["Si", 0.0, 0.6667, 0.1123], ["Si", 0.0, 0.1667, 0.1123], ["C", 0.1667, 0.6667, 0.1263], ["C", 0.3333, 0.0, 0.1263], ["C", 0.1667, 0.1667, 0.1263], ["C", 0.3333, 0.5, 0.1263], ["C", 0.5, 0.8333, 0.1263], ["C", 0.5, 0.3333, 0.1263], ["C", 0.6667, 0.6667, 0.1263], ["C", 0.8333, 0.0, 0.1263], ["C", 0.6667, 0.1667, 0.1263], ["C", 0.8333, 0.5, 0.1263], ["C", 0.0, 0.8333, 0.1263], ["C", 0.0, 0.3333, 0.1263], ["Si", 0.1667, 0.6667, 0.1684], ["Si", 0.3333, 0.0, 0.1684], ["Si", 0.1667, 0.1667, 0.1684], ["Si", 0.3333, 0.5, 0.1684], ["Si", 0.5, 0.8333, 0.1684], ["Si", 0.5, 0.3333, 0.1684], ["Si", 0.6667, 0.6667, 0.1684], ["Si", 0.8333, 0.0, 0.1684], ["Si", 0.6667, 0.1667, 0.1684], ["Si", 0.8333, 0.5, 0.1684], ["Si", 0.0, 0.8333, 0.1684], ["Si", 0.0, 0.3333, 0.1684], ["C", 1.0, 0.5, 0.1823], ["C", 0.1667, 0.8333, 0.1823], ["C", 0.0, 0.0, 0.1823], ["C", 0.1667, 0.3333, 0.1823], ["C", 0.3333, 0.6667, 0.1823], ["C", 0.3333, 0.1667, 0.1823], ["C", 0.5, 0.5, 0.1823], ["C", 0.6667, 0.8333, 0.1823], ["C", 0.5, 1.0, 0.1823], ["C", 0.6667, 0.3333, 0.1823], ["C", 0.8333, 0.6667, 0.1823], ["C", 0.8333, 0.1667, 0.1823], ["Si", 1.0, 0.5, 0.2245], ["Si", 0.1667, 0.8333, 0.2245], ["Si", 0.0, 0.0, 0.2245], ["Si", 0.1667, 0.3333, 0.2245], ["Si", 0.3333, 0.6667, 0.2245], ["Si", 0.3333, 0.1667, 0.2245], ["Si", 0.5, 0.5, 0.2245], ["Si", 0.6667, 0.8333, 0.2245], ["Si", 0.5, 1.0, 0.2245], ["Si", 0.6667, 0.3333, 0.2245], ["Si", 0.8333, 0.6667, 0.2245], ["Si", 0.8333, 0.1667, 0.2245], ["C", 0.1667, 0.6667, 0.2386], ["C", 0.3333, 0.0, 0.2386], ["C", 0.1667, 0.1667, 0.2386], ["C", 0.3333, 0.5, 0.2386], ["C", 0.5, 0.8333, 0.2386], ["C", 0.5, 0.3333, 0.2386], ["C", 0.6667, 0.6667, 0.2386], ["C", 0.8333, 0.0, 0.2386], ["C", 0.6667, 0.1667, 0.2386], ["C", 0.8333, 0.5, 0.2386], ["C", 0.0, 0.8333, 0.2386], ["C", 0.0, 0.3333, 0.2386], ["H", 0.1667, 0.6667, 0.2624], ["H", 0.3333, 0.0, 0.2624], ["H", 0.1667, 0.1667, 0.2624], ["H", 0.3333, 0.5, 0.2624], ["H", 0.5, 0.8333, 0.2624], ["H", 0.5, 0.3333, 0.2624], ["H", 0.6667, 0.6667, 0.2624], ["H", 0.8333, 0.0, 0.2624], ["H", 0.6667, 0.1667, 0.2624], ["H", 0.8333, 0.5, 0.2624], ["H", 0.0, 0.8333, 0.2624], ["H", 0.0, 0.3333, 0.2624], ["O", 0.806, 0.7431, 0.9257], ["O", 0.5462, 0.6577, 0.7012], ["O", 0.7346, 0.0778, 0.7759], ["Ho", 0.9989, 0.8713, 0.7362], ["Al", 0.7323, 0.6145, 0.7649], ["Ho", 0.8211, 0.3636, 0.9258], ["O", 0.325, 0.4893, 0.7297], ["O", 0.7686, 0.8055, 0.8647], ["Al", 0.9551, 0.3315, 0.6767], ["O", 0.9766, 0.4912, 0.649], ["O", 0.3883, 0.3282, 0.7008], ["O", 0.916, 0.6523, 0.7644], ["Al", 0.6561, 0.8203, 0.7222], ["Al", 0.5219, 0.6332, 0.8097], ["N", 0.3751, 0.5735, 0.8376], ["O", 0.3066, 0.6382, 0.9608], ["O", 0.4009, 0.5742, 0.781], ["Ho", 0.9759, 0.221, 0.8713], ["Ho", 0.2273, 0.9982, 0.8581], ["N", 0.3628, 0.1853, 0.957], ["O", 0.0777, 0.4371, 0.9077], ["O", 0.6258, 0.3763, 0.9133], ["O", 0.1805, 0.2152, 0.8814], ["N", 0.5246, 0.5128, 0.9625], ["Al", 0.3398, 0.9321, 0.7311], ["O", 0.3076, 0.9687, 0.694], ["O", 0.8174, 0.3124, 0.8752], ["Al", 0.6905, 0.037, 0.9432], ["Al", 0.8249, 0.5131, 0.677], ["Al", 0.3438, 0.6447, 0.751], ["O", 0.6686, 0.8378, 0.6471], ["O", 0.0154, 0.0077, 0.6475], ["O", 0.1053, 0.0384, 0.7002], ["Ho", 0.0159, 0.7638, 0.9337], ["N", 0.1594, 0.3302, 0.9603], ["O", 0.8263, 0.1859, 0.9639], ["Al", 0.6576, 0.9878, 0.6632], ["Ho", 0.522, 0.2417, 0.6856], ["Al", 0.7301, 0.4813, 0.8212], ["N", 0.8078, 0.3501, 0.6989], ["O", 0.6762, 0.3442, 0.9661], ["O", 0.9987, 0.9792, 0.9621], ["Ho", 0.3817, 0.3911, 0.8597], ["Ho", 0.006, 0.5332, 0.7353], ["Al", 0.5124, 0.486, 0.7207], ["O", 0.602, 0.4368, 0.8491], ["O", 0.534, 0.8251, 0.8962], ["O", 0.6711, 0.3525, 0.6479], ["O", 0.4883, 0.5224, 0.8975], ["O", 0.7011, 0.0391, 0.8584], ["N", 0.853, 0.0409, 0.9121], ["O", 0.9522, 0.1789, 0.6996], ["O", 0.6729, 0.5205, 0.6943], ["Ho", 0.4406, 0.829, 0.8489], ["Ho", 0.0422, 0.5626, 0.865], ["O", 0.1575, 0.3131, 0.7901], ["O", 0.5839, 0.4552, 0.7529], ["Al", 0.5752, 0.921, 0.7837], ["O", 0.7577, 0.7803, 0.7506], ["O", 0.113, 0.4759, 0.6961], ["O", 0.3105, 0.1855, 0.8175], ["O", 0.2089, 0.9081, 0.7583], ["Ho", 0.715, 0.5814, 0.8874], ["Ho", 0.4962, 0.6614, 0.9321], ["O", 0.6866, 0.618, 0.8036], ["Al", 0.1275, 0.1319, 0.8023], ["Ho", 0.8403, 0.8734, 0.8208], ["Ho", 0.19, 0.7128, 0.6786], ["Al", 0.9513, 0.0273, 0.6827], ["O", 0.0575, 0.0657, 0.7647], ["O", 0.9097, 0.5996, 0.8315], ["O", 0.1397, 0.33, 0.6483], ["O", 0.9812, 0.6629, 0.6991], ["O", 0.0657, 0.4138, 0.8339], ["Ho", 0.1287, 0.2696, 0.7393], ["Ho", 0.3919, 0.0239, 0.9284], ["Ho", 0.1174, 0.7605, 0.8004], ["O", 0.9674, 0.1125, 0.8257], ["O", 0.0704, 0.9343, 0.8175], ["O", 0.5195, 0.001, 0.9644], ["Al", 0.7173, 0.9184, 0.884], ["O", 0.4532, 0.0683, 0.8725], ["O", 0.9557, 0.3217, 0.7533], ["O", 0.5221, 0.8169, 0.7505], ["O", 0.3329, 0.1589, 0.6486], ["O", 0.6098, 0.8252, 0.8117], ["O", 0.5149, 0.535, 0.6477], ["O", 0.4521, 0.9611, 0.8021], ["O", 0.9248, 0.5893, 0.9032], ["Al", 0.1412, 0.4752, 0.9447], ["O", 0.8176, 0.6585, 0.6483], ["O", 0.7035, 0.3269, 0.8012], ["O", 0.2016, 0.8488, 0.9635], ["O", 0.5174, 0.0072, 0.6478], ["O", 0.1584, 0.8532, 0.6463], ["Al", 0.6792, 0.6731, 0.6719], ["O", 0.815, 0.8531, 0.6955], ["Ho", 0.4797, 0.1711, 0.7869], ["Al", 0.5363, 0.3642, 0.9469], ["Al", 0.6445, 0.1517, 0.877], ["Ho", 0.1575, 0.1651, 0.9297], ["O", 0.8217, 0.153, 0.6487], ["Al", 0.1962, 0.0086, 0.6697], ["Ho", 0.3172, 0.4811, 0.6778], ["O", 0.1723, 0.9587, 0.9082], ["O", 0.2765, 0.7366, 0.7252], ["O", 0.0057, 0.5109, 0.9626], ["O", 0.5042, 0.1045, 0.7389], ["O", 0.6503, 0.9681, 0.7015], ["O", 0.1803, 0.5975, 0.7785], ["Al", 0.8362, 0.9068, 0.9395], ["Al", 0.2328, 0.4935, 0.8062], ["N", 0.6743, 0.8648, 0.9607], ["Ho", 0.9016, 0.2637, 0.8], ["Ho", 0.7468, 0.1656, 0.7296], ["O", 0.3262, 0.6638, 0.6484], ["O", 0.6365, 0.1246, 0.9167], ["N", 0.2125, 0.7838, 0.848]]}, "structure_after_r2scan": {"lattice_angstrom": [[9.228, 5.328, 0.0], [-9.228, 5.328, 0.0], [0.0, 0.0, 44.856]], "sites_fractional": [["Si", 0.9927, 0.4976, 0.6118], ["Si", 0.1631, 0.8352, 0.6103], ["Si", 0.9992, 0.9996, 0.6111], ["Si", 0.1587, 0.3297, 0.6119], ["Si", 0.3302, 0.6643, 0.6122], ["Si", 0.3328, 0.1655, 0.612], ["Si", 0.5001, 0.5037, 0.6115], ["Si", 0.6647, 0.831, 0.6101], ["Si", 0.4999, 0.0002, 0.6113], ["Si", 0.6664, 0.3359, 0.6108], ["Si", 0.83, 0.6647, 0.6112], ["Si", 0.8296, 0.1649, 0.6109], ["C", 0.163, 0.6656, 0.5984], ["C", 0.3331, 1.0, 0.5973], ["C", 0.1661, 0.1665, 0.5977], ["C", 0.3293, 0.4974, 0.598], ["C", 0.4971, 0.8315, 0.5974], ["C", 0.4976, 0.3339, 0.598], ["C", 0.666, 0.6669, 0.5966], ["C", 0.8321, 0.9997, 0.5972], ["C", 0.665, 0.1672, 0.597], ["C", 0.8318, 0.501, 0.5965], ["C", 0.9962, 0.8323, 0.5969], ["C", 0.9951, 0.3323, 0.5974], ["Si", 0.1659, 0.6662, 0.5554], ["Si", 0.3337, 0.0001, 0.555], ["Si", 0.167, 0.1669, 0.5553], ["Si", 0.3325, 0.4992, 0.5554], ["Si", 0.4991, 0.8327, 0.5551], ["Si", 0.4991, 0.3332, 0.5554], ["Si", 0.6667, 0.6667, 0.5547], ["Si", 0.8333, 0.0, 0.5549], ["Si", 0.6665, 0.1668, 0.555], ["Si", 0.8333, 0.5003, 0.5548], ["Si", 0.9989, 0.8328, 0.5549], ["Si", 0.9988, 0.3331, 0.5551], ["C", 0.1667, 0.5, 0.5409], ["C", 0.3333, 0.8333, 0.5409], ["C", 0.1667, 1.0, 0.5409], ["C", 0.3333, 0.3333, 0.5409], ["C", 0.5, 0.6667, 0.5409], ["C", 0.5, 0.1667, 0.5409], ["C", 0.6667, 0.5, 0.5409], ["C", 0.8333, 0.8333, 0.5409], ["C", 0.6667, 1.0, 0.5409], ["C", 0.8333, 0.3333, 0.5409], ["C", 0.0, 0.6667, 0.5409], ["C", 0.0, 0.1667, 0.5409], ["Si", 0.1667, 0.5, 0.4987], ["Si", 0.3333, 0.8333, 0.4987], ["Si", 0.1667, 1.0, 0.4987], ["Si", 0.3333, 0.3333, 0.4987], ["Si", 0.5, 0.6667, 0.4987], ["Si", 0.5, 0.1667, 0.4987], ["Si", 0.6667, 0.5, 0.4987], ["Si", 0.8333, 0.8333, 0.4987], ["Si", 0.6667, 1.0, 0.4987], ["Si", 0.8333, 0.3333, 0.4987], ["Si", 0.0, 0.6667, 0.4987], ["Si", 0.0, 0.1667, 0.4987], ["C", 0.1667, 0.6667, 0.4846], ["C", 0.3333, 0.0, 0.4846], ["C", 0.1667, 0.1667, 0.4846], ["C", 0.3333, 0.5, 0.4846], ["C", 0.5, 0.8333, 0.4846], ["C", 0.5, 0.3333, 0.4846], ["C", 0.6667, 0.6667, 0.4846], ["C", 0.8333, 0.0, 0.4846], ["C", 0.6667, 0.1667, 0.4846], ["C", 0.8333, 0.5, 0.4846], ["C", 0.0, 0.8333, 0.4846], ["C", 0.0, 0.3333, 0.4846], ["Si", 0.1667, 0.6667, 0.4425], ["Si", 0.3333, 0.0, 0.4425], ["Si", 0.1667, 0.1667, 0.4425], ["Si", 0.3333, 0.5, 0.4425], ["Si", 0.5, 0.8333, 0.4425], ["Si", 0.5, 0.3333, 0.4425], ["Si", 0.6667, 0.6667, 0.4425], ["Si", 0.8333, 0.0, 0.4425], ["Si", 0.6667, 0.1667, 0.4425], ["Si", 0.8333, 0.5, 0.4425], ["Si", 0.0, 0.8333, 0.4425], ["Si", 0.0, 0.3333, 0.4425], ["C", 1.0, 0.5, 0.4286], ["C", 0.1667, 0.8333, 0.4286], ["C", 0.0, 0.0, 0.4286], ["C", 0.1667, 0.3333, 0.4286], ["C", 0.3333, 0.6667, 0.4286], ["C", 0.3333, 0.1667, 0.4286], ["C", 0.5, 0.5, 0.4286], ["C", 0.6667, 0.8333, 0.4286], ["C", 0.5, 1.0, 0.4286], ["C", 0.6667, 0.3333, 0.4286], ["C", 0.8333, 0.6667, 0.4286], ["C", 0.8333, 0.1667, 0.4286], ["Si", 1.0, 0.5, 0.3864], ["Si", 0.1667, 0.8333, 0.3864], ["Si", 0.0, 0.0, 0.3864], ["Si", 0.1667, 0.3333, 0.3864], ["Si", 0.3333, 0.6667, 0.3864], ["Si", 0.3333, 0.1667, 0.3864], ["Si", 0.5, 0.5, 0.3864], ["Si", 0.6667, 0.8333, 0.3864], ["Si", 0.5, 1.0, 0.3864], ["Si", 0.6667, 0.3333, 0.3864], ["Si", 0.8333, 0.6667, 0.3864], ["Si", 0.8333, 0.1667, 0.3864], ["C", 0.1667, 0.6667, 0.3723], ["C", 0.3333, 0.0, 0.3723], ["C", 0.1667, 0.1667, 0.3723], ["C", 0.3333, 0.5, 0.3723], ["C", 0.5, 0.8333, 0.3723], ["C", 0.5, 0.3333, 0.3723], ["C", 0.6667, 0.6667, 0.3723], ["C", 0.8333, 0.0, 0.3723], ["C", 0.6667, 0.1667, 0.3723], ["C", 0.8333, 0.5, 0.3723], ["C", 0.0, 0.8333, 0.3723], ["C", 0.0, 0.3333, 0.3723], ["H", 0.1667, 0.6667, 0.3485], ["H", 0.3333, 0.0, 0.3485], ["H", 0.1667, 0.1667, 0.3485], ["H", 0.3333, 0.5, 0.3485], ["H", 0.5, 0.8333, 0.3485], ["H", 0.5, 0.3333, 0.3485], ["H", 0.6667, 0.6667, 0.3485], ["H", 0.8333, 0.0, 0.3485], ["H", 0.6667, 0.1667, 0.3485], ["H", 0.8333, 0.5, 0.3485], ["H", 0.0, 0.8333, 0.3485], ["H", 0.0, 0.3333, 0.3485], ["Si", 0.0016, 0.5014, 0.9998], ["Si", 0.1775, 0.8359, 0.9987], ["Si", 0.0016, 0.9997, 0.9995], ["Si", 0.1679, 0.3307, 0.9976], ["Si", 0.3289, 0.659, 0.9985], ["Si", 0.3403, 0.1696, 0.9959], ["Si", 0.5037, 0.5004, 0.9989], ["Si", 0.6677, 0.838, 0.9983], ["Si", 0.5032, 0.9983, 0.9998], ["Si", 0.6666, 0.3311, 0.0016], ["Si", 0.832, 0.6663, 0.0075], ["Si", 0.8354, 0.1719, 0.9996], ["C", 0.1677, 0.6666, 0.0134], ["C", 0.338, 0.003, 0.0129], ["C", 0.1697, 0.1644, 0.0121], ["C", 0.3344, 0.498, 0.0134], ["C", 0.4974, 0.8285, 0.013], ["C", 0.5011, 0.3329, 0.0142], ["C", 0.6682, 0.6714, 0.0142], ["C", 0.8364, 0.0029, 0.0131], ["C", 0.6677, 0.1656, 0.0147], ["C", 0.8352, 0.5003, 0.0142], ["C", 0.0043, 0.8328, 0.0128], ["C", 0.0021, 0.3357, 0.0135], ["Si", 0.1677, 0.6665, 0.0557], ["Si", 0.3347, 0.0012, 0.0553], ["Si", 0.1678, 0.1669, 0.055], ["Si", 0.3331, 0.4993, 0.0553], ["Si", 0.499, 0.8318, 0.0555], ["Si", 0.4985, 0.3319, 0.0557], ["Si", 0.666, 0.6677, 0.0567], ["Si", 0.8339, 0.0012, 0.0555], ["Si", 0.6661, 0.1658, 0.0562], ["Si", 0.8337, 0.4995, 0.0571], ["Si", 0.0012, 0.8337, 0.0566], ["Si", 0.0008, 0.3338, 0.0556], ["C", 0.1667, 0.5, 0.07], ["C", 0.3333, 0.8333, 0.07], ["C", 0.1667, 1.0, 0.07], ["C", 0.3333, 0.3333, 0.07], ["C", 0.5, 0.6667, 0.07], ["C", 0.5, 0.1667, 0.07], ["C", 0.6667, 0.5, 0.07], ["C", 0.8333, 0.8333, 0.07], ["C", 0.6667, 1.0, 0.07], ["C", 0.8333, 0.3333, 0.07], ["C", 0.0, 0.6667, 0.07], ["C", 0.0, 0.1667, 0.07], ["Si", 0.1667, 0.5, 0.1123], ["Si", 0.3333, 0.8333, 0.1123], ["Si", 0.1667, 1.0, 0.1123], ["Si", 0.3333, 0.3333, 0.1123], ["Si", 0.5, 0.6667, 0.1123], ["Si", 0.5, 0.1667, 0.1123], ["Si", 0.6667, 0.5, 0.1123], ["Si", 0.8333, 0.8333, 0.1123], ["Si", 0.6667, 1.0, 0.1123], ["Si", 0.8333, 0.3333, 0.1123], ["Si", 0.0, 0.6667, 0.1123], ["Si", 0.0, 0.1667, 0.1123], ["C", 0.1667, 0.6667, 0.1263], ["C", 0.3333, 0.0, 0.1263], ["C", 0.1667, 0.1667, 0.1263], ["C", 0.3333, 0.5, 0.1263], ["C", 0.5, 0.8333, 0.1263], ["C", 0.5, 0.3333, 0.1263], ["C", 0.6667, 0.6667, 0.1263], ["C", 0.8333, 0.0, 0.1263], ["C", 0.6667, 0.1667, 0.1263], ["C", 0.8333, 0.5, 0.1263], ["C", 0.0, 0.8333, 0.1263], ["C", 0.0, 0.3333, 0.1263], ["Si", 0.1667, 0.6667, 0.1684], ["Si", 0.3333, 0.0, 0.1684], ["Si", 0.1667, 0.1667, 0.1684], ["Si", 0.3333, 0.5, 0.1684], ["Si", 0.5, 0.8333, 0.1684], ["Si", 0.5, 0.3333, 0.1684], ["Si", 0.6667, 0.6667, 0.1684], ["Si", 0.8333, 0.0, 0.1684], ["Si", 0.6667, 0.1667, 0.1684], ["Si", 0.8333, 0.5, 0.1684], ["Si", 0.0, 0.8333, 0.1684], ["Si", 0.0, 0.3333, 0.1684], ["C", 1.0, 0.5, 0.1823], ["C", 0.1667, 0.8333, 0.1823], ["C", 0.0, 0.0, 0.1823], ["C", 0.1667, 0.3333, 0.1823], ["C", 0.3333, 0.6667, 0.1823], ["C", 0.3333, 0.1667, 0.1823], ["C", 0.5, 0.5, 0.1823], ["C", 0.6667, 0.8333, 0.1823], ["C", 0.5, 1.0, 0.1823], ["C", 0.6667, 0.3333, 0.1823], ["C", 0.8333, 0.6667, 0.1823], ["C", 0.8333, 0.1667, 0.1823], ["Si", 1.0, 0.5, 0.2245], ["Si", 0.1667, 0.8333, 0.2245], ["Si", 0.0, 0.0, 0.2245], ["Si", 0.1667, 0.3333, 0.2245], ["Si", 0.3333, 0.6667, 0.2245], ["Si", 0.3333, 0.1667, 0.2245], ["Si", 0.5, 0.5, 0.2245], ["Si", 0.6667, 0.8333, 0.2245], ["Si", 0.5, 1.0, 0.2245], ["Si", 0.6667, 0.3333, 0.2245], ["Si", 0.8333, 0.6667, 0.2245], ["Si", 0.8333, 0.1667, 0.2245], ["C", 0.1667, 0.6667, 0.2386], ["C", 0.3333, 0.0, 0.2386], ["C", 0.1667, 0.1667, 0.2386], ["C", 0.3333, 0.5, 0.2386], ["C", 0.5, 0.8333, 0.2386], ["C", 0.5, 0.3333, 0.2386], ["C", 0.6667, 0.6667, 0.2386], ["C", 0.8333, 0.0, 0.2386], ["C", 0.6667, 0.1667, 0.2386], ["C", 0.8333, 0.5, 0.2386], ["C", 0.0, 0.8333, 0.2386], ["C", 0.0, 0.3333, 0.2386], ["H", 0.1667, 0.6667, 0.2624], ["H", 0.3333, 0.0, 0.2624], ["H", 0.1667, 0.1667, 0.2624], ["H", 0.3333, 0.5, 0.2624], ["H", 0.5, 0.8333, 0.2624], ["H", 0.5, 0.3333, 0.2624], ["H", 0.6667, 0.6667, 0.2624], ["H", 0.8333, 0.0, 0.2624], ["H", 0.6667, 0.1667, 0.2624], ["H", 0.8333, 0.5, 0.2624], ["H", 0.0, 0.8333, 0.2624], ["H", 0.0, 0.3333, 0.2624], ["O", 0.8203, 0.7323, 0.9279], ["O", 0.5424, 0.64, 0.7021], ["O", 0.7354, 0.0567, 0.7756], ["Ho", 0.9967, 0.8508, 0.7362], ["Al", 0.7296, 0.5971, 0.7645], ["Ho", 0.8161, 0.3522, 0.9249], ["O", 0.3135, 0.4709, 0.7302], ["O", 0.7672, 0.7886, 0.8651], ["Al", 0.9519, 0.3147, 0.6764], ["O", 0.9748, 0.4891, 0.6489], ["O", 0.3813, 0.3186, 0.7001], ["O", 0.9114, 0.6308, 0.7638], ["Al", 0.6549, 0.8049, 0.7225], ["Al", 0.5186, 0.6103, 0.8098], ["N", 0.3712, 0.5531, 0.8376], ["O", 0.3027, 0.6332, 0.9609], ["O", 0.3974, 0.5529, 0.7811], ["Ho", 0.9715, 0.2028, 0.8696], ["Ho", 0.2298, 0.9773, 0.8564], ["N", 0.3596, 0.1819, 0.9567], ["O", 0.0762, 0.4344, 0.9079], ["O", 0.6165, 0.3599, 0.9129], ["O", 0.1753, 0.2131, 0.883], ["N", 0.5265, 0.5107, 0.9623], ["Al", 0.3344, 0.9119, 0.7323], ["O", 0.3016, 0.9472, 0.6954], ["O", 0.8166, 0.2953, 0.8753], ["Al", 0.6912, 0.0265, 0.9423], ["Al", 0.8297, 0.5038, 0.6757], ["Al", 0.3376, 0.6271, 0.752], ["O", 0.6678, 0.8352, 0.6472], ["O", 0.0117, 0.0014, 0.6474], ["O", 0.1016, 0.0202, 0.7007], ["Ho", 0.0298, 0.7567, 0.9285], ["N", 0.1571, 0.3258, 0.9601], ["O", 0.8222, 0.1783, 0.9633], ["Al", 0.6568, 0.983, 0.6637], ["Ho", 0.5354, 0.2575, 0.6845], ["Al", 0.7242, 0.4595, 0.8215], ["N", 0.8046, 0.3351, 0.6985], ["O", 0.6751, 0.341, 0.9656], ["O", 0.9978, 0.9795, 0.9624], ["Ho", 0.3796, 0.379, 0.8617], ["Ho", 0.0042, 0.5158, 0.7346], ["Al", 0.4883, 0.4688, 0.7232], ["O", 0.6003, 0.4266, 0.85], ["O", 0.5306, 0.8085, 0.8953], ["O", 0.675, 0.3493, 0.6467], ["O", 0.4863, 0.5137, 0.8986], ["O", 0.7019, 0.0226, 0.8577], ["N", 0.8473, 0.0238, 0.9122], ["O", 0.95, 0.1619, 0.6994], ["O", 0.6708, 0.5016, 0.6924], ["Ho", 0.4357, 0.805, 0.8482], ["Ho", 0.0365, 0.5405, 0.8641], ["O", 0.1505, 0.291, 0.7895], ["O", 0.5793, 0.4408, 0.7519], ["Al", 0.5757, 0.9013, 0.7839], ["O", 0.7579, 0.7653, 0.7509], ["O", 0.1082, 0.4628, 0.6954], ["O", 0.3031, 0.1586, 0.8172], ["O", 0.2001, 0.882, 0.7591], ["Ho", 0.7101, 0.5697, 0.8882], ["Ho", 0.4871, 0.6518, 0.9329], ["O", 0.6839, 0.5969, 0.8034], ["Al", 0.1225, 0.1088, 0.8018], ["Ho", 0.8358, 0.8537, 0.8209], ["Ho", 0.1864, 0.7031, 0.6789], ["Al", 0.9475, 0.0077, 0.683], ["O", 0.0549, 0.046, 0.7641], ["O", 0.9072, 0.5729, 0.8299], ["O", 0.137, 0.3251, 0.6481], ["O", 0.9789, 0.6501, 0.6995], ["O", 0.0613, 0.3891, 0.8341], ["Ho", 0.1195, 0.2466, 0.7388], ["Ho", 0.3979, 0.0302, 0.9275], ["Ho", 0.1041, 0.7329, 0.8003], ["O", 0.9641, 0.0911, 0.8255], ["O", 0.062, 0.9087, 0.8171], ["O", 0.5165, 0.9948, 0.9635], ["Al", 0.7142, 0.9021, 0.8837], ["O", 0.4539, 0.0564, 0.8715], ["O", 0.9508, 0.303, 0.7527], ["O", 0.5178, 0.7966, 0.7507], ["O", 0.3348, 0.1527, 0.6491], ["O", 0.6071, 0.8022, 0.8117], ["O", 0.5115, 0.528, 0.6478], ["O", 0.4542, 0.9397, 0.8035], ["O", 0.9161, 0.5715, 0.901], ["Al", 0.1367, 0.4697, 0.9448], ["O", 0.8165, 0.6523, 0.648], ["O", 0.6951, 0.3017, 0.8022], ["O", 0.1944, 0.8435, 0.9626], ["O", 0.5185, 0.0042, 0.6479], ["O", 0.1592, 0.8472, 0.6468], ["Al", 0.6758, 0.6555, 0.6725], ["O", 0.8103, 0.8339, 0.6957], ["Ho", 0.4743, 0.1426, 0.7886], ["Al", 0.5331, 0.3595, 0.9467], ["Al", 0.644, 0.1344, 0.8759], ["Ho", 0.1521, 0.16, 0.9304], ["O", 0.8208, 0.1511, 0.6487], ["Al", 0.2033, 0.0012, 0.671], ["Ho", 0.3123, 0.4722, 0.6776], ["O", 0.179, 0.954, 0.9059], ["O", 0.2704, 0.7164, 0.7256], ["O", 0.001, 0.5044, 0.9623], ["O", 0.4988, 0.079, 0.7421], ["O", 0.6511, 0.9558, 0.7021], ["O", 0.1754, 0.5765, 0.7791], ["Al", 0.836, 0.8931, 0.9399], ["Al", 0.2287, 0.4707, 0.8062], ["N", 0.6715, 0.8537, 0.9602], ["Ho", 0.9003, 0.2431, 0.799], ["Ho", 0.7395, 0.1507, 0.73], ["O", 0.3228, 0.6561, 0.6488], ["O", 0.636, 0.113, 0.9157], ["N", 0.2091, 0.7621, 0.848]]}, "definitions": "The barrier for holes is the channel's valence edge less the insulator's, and that for electrons is the insulator's conduction edge less the channel's. By our own rule, the glass's valence edge passes over one filled level for every 20 anions, which in oxides usually puts it 0.2 to 0.7 eV under the highest, and with nitrogen can put it further. Its conduction edge passes over up to as many empty levels that are spread over fewer than ten atoms.", "run_times": ["r²SCAN and HSE06 on the channel's crystal in our DFT code (8 atoms): 8 s on 16 vCPUs (Intel Xeon).", "melt, quench and vibrations of the glass with PET-MAD, 6 runs (107 atoms): 2,493 to 2,924 s each on 4 vCPUs (AMD EPYC).", "r²SCAN relaxation of the glass in our DFT code, 6 runs (107 atoms): 210 to 555 s each on 16 vCPUs (Intel Xeon).", "levels of the glass in our DFT code, once with HSE06 and twice with dielectric-dependent PBE0, 6 runs (107 atoms): 309 to 579 s each on 16 vCPUs (Intel Xeon).", "melt and quench of the insulator on the channel with PET-MAD, 10 runs (286 atoms): 838 to 1,569 s each on 16 vCPUs (AMD EPYC, Intel Xeon).", "r²SCAN relaxation of the stack in our DFT code, 10 runs (382 atoms): 249 to 784 s each on 16 vCPUs (Intel Xeon)."]}